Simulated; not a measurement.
{"formula": "CaFe2Ga2C", "space_group": "P4/mmm", "property": "plasma frequency and Fermi velocity", "method": {"name": "r²SCAN", "program": "The DFT code and BoltzTraP2 26.3.1", "known_error": "In our tests on 28 metals, its plasma frequencies missed the measured ones by 13% in the median and were mostly too high, most of all in the magnets Fe and FeSn, at 1.7 and 2.6 times the measured."}, "notes": ["The sums over the Fermi surface are at 300 K, without spin–orbit coupling, averaged over magnetic domains. The plasma frequency is Drude's, unscreened. All electrons are taken to have one mean free path λ, which isn't calculated. Correlations that make electrons heavier are left out.", "These are the figures of the magnetic order that is given, and can change much with that order.", "The remaining notes are on the crystal's structure and ground state.", "r²SCAN puts the magnetic metals Cr, Fe and Co too low in energy beside many of their compounds, so one that has been made can seem unstable, most of all where that element is among its competing phases.", "r²SCAN can give a metal moments that are too large, or that the real one lacks, and can choose the wrong order."], "caution": "Some of these results are doubtful; see the notes after them.", "structure": {"cell": {"a": 3.898, "c": 5.661}, "sites": [["Ca", "1a", 0, 0, 0], ["Fe", "2e", 0, 0.5, 0.5], ["Ga", "2h", 0.5, 0.5, 0.2236], ["C", "1b", 0, 0, 0.5]], "relaxed_in": "r²SCAN", "starting_structure": "a calculated one from the Alexandria database"}, "values": {"plasma_frequency_eV": 2.52, "rms_fermi_velocity_1e5_m_per_s": 3.52, "resistivity_times_mean_free_path_1e-16_ohm_m2": 29.9, "lowest_plasma_frequency_eV": 2.32, "highest_plasma_frequency_eV": 2.61, "resistivity_times_mean_free_path_along_best_axis_1e-16_ohm_m2": 28.5, "resistivity_times_mean_free_path_along_worst_axis_1e-16_ohm_m2": 33.2}, "ground_state": {"method": "r²SCAN", "program": "dft", "energy_above_hull_meV_per_atom": 168, "magnetic_order": "antiferromagnetic"}, "notes_on_the_results": {"notes": ["The plasma frequency is 2.61 eV in the ab plane and 2.32 along c, with a root mean square of 2.52. On their own k-mesh, these sums have 0.28 states per eV and atom at the Fermi level.", "The resistivity times λ is 28.5 × 10⁻¹⁶ Ω m² in the ab plane and 33.2 along c, with a harmonic mean of 29.9.", "A check of the slopes at some points suggests that the interpolation makes the plasma frequency about 3% too low.", "The remaining notes are on the crystal's structure and ground state.", "In its magnetic order, a distortion strains the crystal by up to 1.3%, which is averaged out in the structure that is given."]}, "run_times": {"this_property": ["r²SCAN single point with band energies, 28 runs (12 atoms, 500 k-points, spin-polarised): from 25 s (bands at 90 k-points) to 60 s (bands at 320 k-points) on 16 vCPUs (AMD EPYC), summing to 22 min.", "BoltzTraP2, band interpolation and Boltzmann transport, 4 runs (12 atoms): from 3 s (12 bands, 90 irreducible k-points) to 13 s (14 bands, 1,377 irreducible k-points) on 4 vCPUs (Intel Xeon), summing to 25 s.", "BoltzTraP2, band interpolation and Boltzmann transport, 2 runs (12 atoms, 14 bands): 60 s (3,744 irreducible k-points) and 9.4 min (10,115 irreducible k-points) on 32 vCPUs (AMD EPYC).", "Together these used 11 vCPU-hours."]}}